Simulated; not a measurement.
{"formula": "Mg16Al12F", "space_group": "Cm", "property": "orbital make-up of the electronic states", "method": {"name": "r²SCAN, with Löwdin's projections of the states", "program": "our DFT code", "known_error": "In our tests on 61 crystals, our DFT code and VASP agreed within 0.05 eV on a centre and 1 point on a share nine times in ten, but another choice of orbitals often changes a share by 10 to 60% of itself, and typically moves a centre by 0.1 eV, or by 0.3 for an early metal's d and 0.7 for a metal's p."}, "notes": ["Our DFT code projects the states on free atoms' orbitals, made orthogonal by Löwdin's method, and our own script averages over energy, so counts and shares are approximate.", "A shell's centre is the mean energy of the middle 80% of its filled states, over all its element's atoms, and its marks are the means around their 10% and 90% points. Its count includes its share of the bonds, so a formally empty shell has one too.", "What a shell has below the lowest energy that is counted, as in the 2s bands of N, O and F, is left out, so its count can be short.", "Energies are from the Fermi level, and states are counted down to −12 eV. A shell may have gaps between its marks, so its centre is a mean and needn't be a level. Weight in a distant band can pull a mark far out, and the centre too.", "Densities of states are of both spins, and are converged to about 5%, except beside narrow peaks and in dips. Those at the Fermi level are averaged over about 0.1 eV, so beside a steep edge they take in its tail."], "caution": "Some of these results are doubtful; see the notes after them.", "structure": {"cell": {"a": 10.494, "b": 14.793, "c": 9.011, "beta": 124.99}, "sites": [["Mg", "2a", 0, 0, 0], ["Mg", "2a", 0.0193, 0, 0.3639], ["Mg", "2a", 0.3124, 0, 0.0557], ["Mg", "2a", 0.5326, 0, 0.6497], ["Mg", "4b", 0.0165, 0.2968, 0.6606], ["Mg", "4b", 0.0395, 0.3631, 0.3499], ["Mg", "4b", 0.2047, 0.2003, 0.0307], ["Mg", "4b", 0.3249, 0.3301, 0.3459], ["Mg", "4b", 0.3505, 0.3375, 0.7557], ["Mg", "4b", 0.4427, 0.1466, 0.9334], ["Al", "2a", 0.6433, 0, 0.1688], ["Al", "2a", 0.8241, 0, 0.5319], ["Al", "4b", 0, 0.1905, 0.159], ["Al", "4b", 0.0924, 0.0932, 0.7123], ["Al", "4b", 0.181, 0.1873, 0.5302], ["Al", "4b", 0.238, 0.4065, 0.9859], ["Al", "4b", 0.266, 0.0923, 0.3377], ["F", "2a", 0.6322, 0, 0.5144]], "relaxed_in": "r²SCAN", "starting_structure": "a calculated one from the Materials Project"}, "values": {"filled_shells": {"Al 3p": {"electrons_per_atom": 3.0, "centre_eV": -3.12, "lower_mark_eV": -6.5, "upper_mark_eV": -0.8}, "F 2p": {"electrons_per_atom": 5.7, "centre_eV": -8.64, "lower_mark_eV": -9.7, "upper_mark_eV": -6.5}}, "states_at_the_fermi_level_per_eV_per_atom": 0.31, "mean_states_per_eV_per_atom_in_ranges_from_the_fermi_level": {"−1.5 to 0 eV": 0.34, "−0.3 to 0 eV": 0.33, "0 to 0.3 eV": 0.31, "0 to 1.5 eV": 0.39}, "shares_at_the_fermi_level_percent": {"Al 3p": 40, "the rest": 59}, "states_at_the_fermi_level_per_eV_per_atom_of_its_element": {"Al 3p": 0.3, "F 2p": 0.03}}, "ground_state": {"method": "r²SCAN", "program": "our DFT code", "energy_above_hull_meV_per_atom": 86, "magnetic_order": "none"}, "notes_on_the_results": {"notes": ["Within 1.5 eV of the Fermi level the density of states, per eV and atom and averaged over about 0.1 eV, is highest (0.46) at +0.80 eV. Within 1.5 eV of the Fermi level it is lowest (0.29) at −0.45 eV.", "The rest of the states lies in shells that aren't named, such as most elements' outer s, or in no orbital, as between the atoms. At the Fermi level it is so large that the named shells are a poor description. Most metals' empty p shells aren't projected on, so their neighbours' counts and shares take in part of that weight."]}, "run_times": {"this_property": ["Our DFT code, r²SCAN single point with density of states (29 atoms, 5×5×5 k-mesh, 9×9×9 k-mesh for the density of states): 5.9 min on 16 vCPUs (Intel Xeon)."]}}